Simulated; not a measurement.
{"material": "amorphous Ga₀.₇Al₀.₃O₁.₅ on Si", "family": "amorphous insulators on silicon, germanium and other cubic channels", "design": {"channel": "Si", "host": "Ga", "guest": "Al", "share": 0.3, "nitrogen": 0}, "what": "one periodic stack of amorphous Ga₀.₇Al₀.₃O₁.₅ and Si(001), with two interfaces", "formula": "Al16Ga38O97Si88", "method": "A stack is periodic, with two abrupt interfaces on Si(001), and has no native oxide, interlayer, hydrogen or fixed charge. The insulator has just enough extra anions to take the electrons of the faces' cut bonds. The insulator was melted and quenched between the faces by the learned potential PET-MAD, with every mass set to 25 u, under restraints that keep the channel whole, its back bonds free of anions, the anions apart and the film unpolarised. Then r²SCAN relaxed it for up to about eight steps at one k-point, with the channel's inner planes held, and lined up the two sides by the potentials at their atoms. The insulator's edges are medians over 6 cells of the glass alone, which PET-MAD quenched and r²SCAN relaxed. They are from PBE0 with 1/ε∞ of exact exchange, in one snapshot of PET-MAD's zero-point and 300 K vibrations. The channel's edges are HSE06's at r²SCAN's lattice, with the valence edge raised as spin–orbit coupling raises r²SCAN's. The code is our DFT code, but for the channel's lattice and spin–orbit shift and the glass's ε∞, which are VASP's.", "check_against_measurements": {"summary": "This method failed its check, against internal photoemission from one group on 12 channels and photoemission from seven groups on silicon. Between channels, a change in the insulator's conduction edge over the channel's valence edge was 0.68 eV off (root mean square), where 0.5 was allowed and predicting no change gives 0.70. A change of insulator was 0.69 eV off for electrons, against 0.64, and 0.87 for holes, against 0.92. Without silica, both were about twice as far off as predicting no change. Against internal photoemission, the conduction edges of insulators other than silica lay 0.5 eV too low on silicon, on average, and 0.5 eV too high on germanium. Barriers for holes were 0.7 eV too high on average, and Al₂O₃'s and HfO₂'s on silicon 0.9 to 2.3 eV too high. Nine of the alloy channels weren't compared, SiGe among them. The channel's gap, which the barrier for electrons subtracts, is unchecked, as are the density, the permittivity and the bonds.", "properties": {}}, "caveats": ["The potential feels no long-range field, and it sets where the ions near the interface end up, and so the interface's dipole. Melting eight pairs again in r²SCAN moved their mean barriers by up to 0.7 eV, and the standard errors leave that out.", "A stack has a gap if r²SCAN gives it over 0.3 eV at its one k-point. The others are averaged in, and the mean is unsound if they are the majority.", "By our own rule, a cell is partly crystallised if its cations' strongest Bragg peak is over half a perfect crystal's. Glassy ones have 0.15 to 0.4 of it, and some lie between.", "The hybrid's gaps of these glasses can miss those of real films by about 2 eV either way. Silica's is 9.9 eV against a measured 8.9 (Afanas'ev and Stesmans, 2000)."], "this_stack": {"electron_barrier_ev": -0.214, "hole_barrier_ev": 4.475, "r2scan_gap_at_one_k_point_ev": 0.442}, "mean_of_all_stacks": {"electron_barrier_ev": null, "hole_barrier_ev": null, "percent_with_a_gap": 10.0}, "partly_crystallised": false, "strongest_bragg_peak_of_the_cations": 0.191, "mean_atom_of_the_channel_faces": {"bonds_to_insulator_anions": 2.0, "bonds_to_insulator_cations": 0.062, "bonds_along_the_face": 0.0, "share_with_under_four_bonds": 0.0}, "largest_force_left_ev_angstrom": 0.073, "quench_ps": 14.1, "structure_from_learned_potential": {"lattice_angstrom": [[10.88, 0.0, 0.0], [0.0, 10.88, 0.0], [0.0, 0.0, 31.364]], "sites_fractional": [["Si", 0.0061, 0.0273, 0.4311], ["Si", 0.228, 0.2234, 0.4321], ["Si", 0.0249, 0.5216, 0.4354], ["Si", 0.2372, 0.7218, 0.4301], ["Si", 0.5223, 0.0318, 0.4381], ["Si", 0.7378, 0.234, 0.4253], ["Si", 0.5284, 0.5156, 0.4347], ["Si", 0.7311, 0.7287, 0.4369], ["Si", 0.1276, 0.377, 0.3917], ["Si", 0.3759, 0.1223, 0.3911], ["Si", 0.1209, 0.8726, 0.3934], ["Si", 0.3813, 0.6169, 0.3894], ["Si", 0.6287, 0.3814, 0.388], ["Si", 0.8757, 0.1251, 0.3833], ["Si", 0.621, 0.8739, 0.3952], ["Si", 0.8769, 0.6262, 0.3928], ["Si", 0.004, 0.2557, 0.3457], ["Si", 0.2489, 0.9965, 0.3483], ["Si", 0.9984, 0.7509, 0.348], ["Si", 0.2519, 0.4971, 0.3467], ["Si", 0.499, 0.2515, 0.3474], ["Si", 0.7449, 0.993, 0.3468], ["Si", 0.5004, 0.7523, 0.3481], ["Si", 0.7559, 0.5039, 0.3466], ["Si", 0.125, 0.125, 0.3035], ["Si", 0.375, 0.375, 0.3035], ["Si", 0.125, 0.625, 0.3035], ["Si", 0.375, 0.875, 0.3035], ["Si", 0.625, 0.125, 0.3035], ["Si", 0.875, 0.375, 0.3035], ["Si", 0.625, 0.625, 0.3035], ["Si", 0.875, 0.875, 0.3035], ["Si", 0.0, 0.0, 0.2602], ["Si", 0.25, 0.25, 0.2602], ["Si", 0.0, 0.5, 0.2602], ["Si", 0.25, 0.75, 0.2602], ["Si", 0.5, 0.0, 0.2602], ["Si", 0.75, 0.25, 0.2602], ["Si", 0.5, 0.5, 0.2602], ["Si", 0.75, 0.75, 0.2602], ["Si", 0.125, 0.375, 0.2168], ["Si", 0.375, 0.125, 0.2168], ["Si", 0.125, 0.875, 0.2168], ["Si", 0.375, 0.625, 0.2168], ["Si", 0.625, 0.375, 0.2168], ["Si", 0.875, 0.125, 0.2168], ["Si", 0.625, 0.875, 0.2168], ["Si", 0.875, 0.625, 0.2168], ["Si", 0.0, 0.25, 0.1734], ["Si", 0.25, 0.0, 0.1734], ["Si", 0.0, 0.75, 0.1734], ["Si", 0.25, 0.5, 0.1734], ["Si", 0.5, 0.25, 0.1734], ["Si", 0.75, 0.0, 0.1734], ["Si", 0.5, 0.75, 0.1734], ["Si", 0.75, 0.5, 0.1734], ["Si", 0.125, 0.125, 0.1301], ["Si", 0.375, 0.375, 0.1301], ["Si", 0.125, 0.625, 0.1301], ["Si", 0.375, 0.875, 0.1301], ["Si", 0.625, 0.125, 0.1301], ["Si", 0.875, 0.375, 0.1301], ["Si", 0.625, 0.625, 0.1301], ["Si", 0.875, 0.875, 0.1301], ["Si", 0.0005, 0.0027, 0.0836], ["Si", 0.2476, 0.2479, 0.0861], ["Si", 0.9997, 0.5043, 0.0847], ["Si", 0.2473, 0.7506, 0.0837], ["Si", 0.4983, 0.0055, 0.0871], ["Si", 0.7499, 0.2468, 0.0857], ["Si", 0.4991, 0.5044, 0.0861], ["Si", 0.7535, 0.7453, 0.086], ["Si", 0.1239, 0.3737, 0.0425], ["Si", 0.3735, 0.1265, 0.0414], ["Si", 0.1256, 0.8793, 0.0377], ["Si", 0.3774, 0.627, 0.0396], ["Si", 0.6246, 0.3762, 0.0445], ["Si", 0.8719, 0.126, 0.0385], ["Si", 0.6269, 0.8779, 0.0474], ["Si", 0.8795, 0.6298, 0.0376], ["Si", 0.973, 0.281, 0.9968], ["Si", 0.2723, 0.987, 0.9937], ["Si", 0.9851, 0.7778, 0.9899], ["Si", 0.2731, 0.4719, 0.9994], ["Si", 0.4834, 0.272, 0.0001], ["Si", 0.7629, 0.971, 0.9986], ["Si", 0.4861, 0.7852, 0.0013], ["Si", 0.7606, 0.4821, 0.9991], ["O", 0.491, 0.0276, 0.4892], ["O", 0.6826, 0.0008, 0.9567], ["O", 0.5889, 0.1695, 0.7398], ["Al", 0.8304, 0.3347, 0.7793], ["Ga", 0.1763, 0.4065, 0.7463], ["O", 0.4207, 0.3042, 0.8074], ["Ga", 0.9244, 0.5088, 0.8534], ["O", 0.7405, 0.856, 0.8844], ["O", 0.2606, 0.4238, 0.6952], ["O", 0.1626, 0.5407, 0.7774], ["Ga", 0.2594, 0.6711, 0.7695], ["Ga", 0.3947, 0.64, 0.8589], ["Ga", 0.4271, 0.4192, 0.6888], ["O", 0.8018, 0.7527, 0.7972], ["Ga", 0.5851, 0.0459, 0.5374], ["O", 0.1985, 0.2522, 0.7678], ["Al", 0.7011, 0.2816, 0.8641], ["O", 0.541, 0.399, 0.732], ["O", 0.8786, 0.9877, 0.8231], ["O", 0.7476, 0.9658, 0.7445], ["O", 0.7884, 0.352, 0.7248], ["O", 0.0409, 0.5169, 0.5713], ["O", 0.0532, 0.1558, 0.8684], ["O", 0.9311, 0.2568, 0.5417], ["Ga", 0.2028, 0.5132, 0.9011], ["O", 0.1085, 0.2094, 0.6298], ["O", 0.5919, 0.1605, 0.5819], ["O", 0.4201, 0.0518, 0.7906], ["O", 0.1091, 0.9459, 0.6146], ["O", 0.7984, 0.2649, 0.471], ["O", 0.7406, 0.1325, 0.8875], ["O", 0.7821, 0.5901, 0.8737], ["O", 0.0663, 0.3166, 0.7089], ["O", 0.2951, 0.3755, 0.6185], ["O", 0.2374, 0.6745, 0.881], ["O", 0.8711, 0.8755, 0.9824], ["Ga", 0.8252, 0.0057, 0.6941], ["O", 0.1088, 0.9114, 0.8754], ["Al", 0.068, 0.1665, 0.7389], ["O", 0.3776, 0.8806, 0.9848], ["O", 0.533, 0.1947, 0.8743], ["O", 0.9874, 0.4147, 0.6437], ["Ga", 0.5047, 0.7143, 0.7526], ["O", 0.6354, 0.7708, 0.6513], ["O", 0.3799, 0.3734, 0.9838], ["O", 0.9292, 0.1356, 0.7019], ["O", 0.8901, 0.6297, 0.7085], ["Al", 0.1429, 0.9286, 0.5584], ["Ga", 0.4188, 0.3932, 0.5259], ["O", 0.8534, 0.3463, 0.8696], ["Ga", 0.6455, 0.6144, 0.6749], ["O", 0.3537, 0.4736, 0.8755], ["O", 0.8793, 0.0675, 0.6019], ["O", 0.7576, 0.2631, 0.6504], ["O", 0.8674, 0.3834, 0.9835], ["Ga", 0.14, 0.9143, 0.7433], ["Al", 0.9962, 0.1028, 0.8194], ["O", 0.1151, 0.0938, 0.5433], ["Al", 0.8569, 0.8938, 0.7766], ["O", 0.1344, 0.6219, 0.4485], ["Ga", 0.6435, 0.2783, 0.696], ["O", 0.2738, 0.2473, 0.4807], ["Ga", 0.4502, 0.3411, 0.8648], ["Ga", 0.2923, 0.679, 0.5202], ["O", 0.5003, 0.2834, 0.6611], ["O", 0.6477, 0.6363, 0.734], ["Ga", 0.815, 0.6183, 0.759], ["Ga", 0.4672, 0.0463, 0.8488], ["O", 0.5149, 0.4123, 0.5782], ["O", 0.1885, 0.7611, 0.5551], ["O", 0.2019, 0.5173, 0.9574], ["Ga", 0.6556, 0.509, 0.5851], ["Ga", 0.1855, 0.0635, 0.6491], ["Al", 0.5512, 0.294, 0.7749], ["Ga", 0.1196, 0.6524, 0.5938], ["Ga", 0.9426, 0.4294, 0.5328], ["O", 0.5349, 0.9202, 0.5761], ["O", 0.4775, 0.4411, 0.4755], ["O", 0.1205, 0.1209, 0.4388], ["O", 0.9908, 0.6824, 0.8573], ["Al", 0.1516, 0.3588, 0.6535], ["O", 0.7499, 0.0427, 0.5227], ["O", 0.566, 0.6465, 0.5714], ["Ga", 0.5823, 0.0137, 0.7643], ["Al", 0.9228, 0.8976, 0.6049], ["O", 0.6895, 0.2942, 0.8062], ["O", 0.5696, 0.7579, 0.9599], ["O", 0.8133, 0.4867, 0.5653], ["Ga", 0.2724, 0.1358, 0.526], ["Ga", 0.9039, 0.3045, 0.6829], ["O", 0.3448, 0.0952, 0.6241], ["O", 0.6679, 0.026, 0.6631], ["Ga", 0.0119, 0.1654, 0.5839], ["O", 0.746, 0.5373, 0.6367], ["O", 0.9732, 0.866, 0.7402], ["Ga", 0.6341, 0.7852, 0.5914], ["O", 0.418, 0.6596, 0.8008], ["Al", 0.0983, 0.7631, 0.8915], ["O", 0.6225, 0.9919, 0.8214], ["Al", 0.5934, 0.8292, 0.9119], ["Ga", 0.7221, 0.1281, 0.6172], ["Ga", 0.6442, 0.5539, 0.9045], ["O", 0.0267, 0.2384, 0.9508], ["O", 0.234, 0.8283, 0.7791], ["O", 0.947, 0.2253, 0.7852], ["O", 0.9354, 0.0252, 0.4776], ["O", 0.3684, 0.6663, 0.7195], ["Ga", 0.9796, 0.7576, 0.6879], ["O", 0.3145, 0.764, 0.4729], ["Ga", 0.2991, 0.1666, 0.8016], ["Al", 0.9068, 0.5328, 0.6146], ["O", 0.5465, 0.2149, 0.9584], ["Al", 0.8591, 0.1532, 0.5036], ["O", 0.7845, 0.8383, 0.5761], ["O", 0.6838, 0.5279, 0.9585], ["O", 0.4909, 0.5462, 0.6552], ["O", 0.5177, 0.9693, 0.8993], ["Al", 0.6013, 0.1041, 0.924], ["O", 0.6312, 0.1323, 0.434], ["O", 0.3973, 0.8649, 0.6469], ["O", 0.3037, 0.9717, 0.55], ["O", 0.2637, 0.6337, 0.6259], ["O", 0.1694, 0.056, 0.7063], ["O", 0.3851, 0.2401, 0.5496], ["O", 0.3275, 0.5342, 0.5445], ["O", 0.542, 0.6859, 0.8836], ["O", 0.2295, 0.0465, 0.949], ["Ga", 0.43, 0.2482, 0.6084], ["O", 0.8909, 0.8837, 0.6604], ["O", 0.8699, 0.4898, 0.7946], ["O", 0.6278, 0.6224, 0.4489], ["O", 0.6024, 0.411, 0.8773], ["Al", 0.3899, 0.9574, 0.5984], ["O", 0.1494, 0.7903, 0.6927], ["O", 0.0667, 0.4367, 0.8787], ["Ga", 0.2968, 0.7377, 0.6718], ["Ga", 0.9905, 0.288, 0.898], ["O", 0.0994, 0.0493, 0.7814], ["O", 0.5205, 0.8779, 0.7324], ["Ga", 0.5529, 0.9006, 0.6751], ["O", 0.9721, 0.4641, 0.4785], ["O", 0.3017, 0.1144, 0.8589], ["Ga", 0.1765, 0.0494, 0.8942], ["Ga", 0.8321, 0.7408, 0.8563], ["O", 0.9795, 0.6868, 0.6253], ["O", 0.0418, 0.7415, 0.944], ["Ga", 0.3858, 0.5222, 0.6052], ["Al", 0.7473, 0.9988, 0.8565], ["O", 0.9868, 0.8841, 0.5502], ["Ga", 0.841, 0.891, 0.5201], ["O", 0.7923, 0.7865, 0.4791]]}, "structure_after_r2scan": {"lattice_angstrom": [[10.88, 0.0, 0.0], [0.0, 10.88, 0.0], [0.0, 0.0, 31.364]], "sites_fractional": [["Si", 0.0089, 0.0311, 0.4323], ["Si", 0.2271, 0.2279, 0.4336], ["Si", 0.0271, 0.5249, 0.4372], ["Si", 0.2397, 0.7271, 0.4306], ["Si", 0.5173, 0.0363, 0.4392], ["Si", 0.735, 0.2349, 0.4271], ["Si", 0.5246, 0.5146, 0.4351], ["Si", 0.7262, 0.7266, 0.4378], ["Si", 0.1262, 0.3798, 0.393], ["Si", 0.3734, 0.1264, 0.3919], ["Si", 0.1191, 0.8744, 0.3943], ["Si", 0.3799, 0.6187, 0.3898], ["Si", 0.6276, 0.3816, 0.389], ["Si", 0.875, 0.1272, 0.385], ["Si", 0.6185, 0.8759, 0.3972], ["Si", 0.8773, 0.6289, 0.3944], ["Si", 0.0035, 0.2559, 0.3462], ["Si", 0.2488, 0.9973, 0.3487], ["Si", 0.9983, 0.7511, 0.3481], ["Si", 0.2515, 0.4976, 0.3469], ["Si", 0.4998, 0.2519, 0.3474], ["Si", 0.745, 0.9936, 0.3477], ["Si", 0.5009, 0.7534, 0.3483], ["Si", 0.7567, 0.5036, 0.3473], ["Si", 0.125, 0.125, 0.3035], ["Si", 0.375, 0.375, 0.3035], ["Si", 0.125, 0.625, 0.3035], ["Si", 0.375, 0.875, 0.3035], ["Si", 0.625, 0.125, 0.3035], ["Si", 0.875, 0.375, 0.3035], ["Si", 0.625, 0.625, 0.3035], ["Si", 0.875, 0.875, 0.3035], ["Si", 0.0, 0.0, 0.2602], ["Si", 0.25, 0.25, 0.2602], ["Si", 0.0, 0.5, 0.2602], ["Si", 0.25, 0.75, 0.2602], ["Si", 0.5, 0.0, 0.2602], ["Si", 0.75, 0.25, 0.2602], ["Si", 0.5, 0.5, 0.2602], ["Si", 0.75, 0.75, 0.2602], ["Si", 0.125, 0.375, 0.2168], ["Si", 0.375, 0.125, 0.2168], ["Si", 0.125, 0.875, 0.2168], ["Si", 0.375, 0.625, 0.2168], ["Si", 0.625, 0.375, 0.2168], ["Si", 0.875, 0.125, 0.2168], ["Si", 0.625, 0.875, 0.2168], ["Si", 0.875, 0.625, 0.2168], ["Si", 0.0, 0.25, 0.1734], ["Si", 0.25, 0.0, 0.1734], ["Si", 0.0, 0.75, 0.1734], ["Si", 0.25, 0.5, 0.1734], ["Si", 0.5, 0.25, 0.1734], ["Si", 0.75, 0.0, 0.1734], ["Si", 0.5, 0.75, 0.1734], ["Si", 0.75, 0.5, 0.1734], ["Si", 0.125, 0.125, 0.1301], ["Si", 0.375, 0.375, 0.1301], ["Si", 0.125, 0.625, 0.1301], ["Si", 0.375, 0.875, 0.1301], ["Si", 0.625, 0.125, 0.1301], ["Si", 0.875, 0.375, 0.1301], ["Si", 0.625, 0.625, 0.1301], ["Si", 0.875, 0.875, 0.1301], ["Si", 0.0002, 0.0018, 0.0842], ["Si", 0.2481, 0.2471, 0.0865], ["Si", 0.9999, 0.5031, 0.0852], ["Si", 0.2478, 0.7499, 0.0843], ["Si", 0.4984, 0.0048, 0.0877], ["Si", 0.7499, 0.2466, 0.0863], ["Si", 0.4992, 0.5034, 0.0865], ["Si", 0.7539, 0.7446, 0.0866], ["Si", 0.1229, 0.3713, 0.0432], ["Si", 0.3734, 0.1249, 0.0421], ["Si", 0.125, 0.8777, 0.0388], ["Si", 0.3758, 0.6247, 0.0403], ["Si", 0.6239, 0.3747, 0.0451], ["Si", 0.8703, 0.124, 0.0393], ["Si", 0.6258, 0.8757, 0.0485], ["Si", 0.8785, 0.6278, 0.0383], ["Si", 0.972, 0.2775, 0.9986], ["Si", 0.272, 0.9844, 0.9959], ["Si", 0.9839, 0.775, 0.9928], ["Si", 0.2722, 0.4688, 0.0009], ["Si", 0.4834, 0.2696, 0.0016], ["Si", 0.762, 0.9681, 0.0004], ["Si", 0.4847, 0.7819, 0.0033], ["Si", 0.7609, 0.4798, 0.0008], ["O", 0.4737, 0.036, 0.4912], ["O", 0.6812, 0.9965, 0.9582], ["O", 0.5804, 0.1623, 0.7413], ["Al", 0.8257, 0.3267, 0.781], ["Ga", 0.1701, 0.393, 0.7475], ["O", 0.4166, 0.2964, 0.8086], ["Ga", 0.9174, 0.5008, 0.8551], ["O", 0.7342, 0.8477, 0.8854], ["O", 0.2531, 0.4119, 0.6964], ["O", 0.1644, 0.5263, 0.7795], ["Ga", 0.2533, 0.6613, 0.7697], ["Ga", 0.3877, 0.6322, 0.8596], ["Ga", 0.419, 0.4108, 0.6875], ["O", 0.8009, 0.7441, 0.7979], ["Ga", 0.5795, 0.0435, 0.5379], ["O", 0.1937, 0.2382, 0.7691], ["Al", 0.695, 0.2751, 0.8654], ["O", 0.5321, 0.3912, 0.7321], ["O", 0.8742, 0.9773, 0.8246], ["O", 0.7423, 0.9583, 0.746], ["O", 0.783, 0.341, 0.7267], ["O", 0.0343, 0.4982, 0.573], ["O", 0.0491, 0.1474, 0.8697], ["O", 0.9316, 0.2475, 0.5416], ["Ga", 0.1973, 0.506, 0.9023], ["O", 0.1084, 0.1995, 0.63], ["O", 0.589, 0.1544, 0.5836], ["O", 0.415, 0.0405, 0.7923], ["O", 0.1047, 0.9374, 0.6144], ["O", 0.7992, 0.2681, 0.4725], ["O", 0.7353, 0.1254, 0.8882], ["O", 0.7731, 0.5826, 0.8733], ["O", 0.06, 0.3041, 0.7111], ["O", 0.2914, 0.3693, 0.62], ["O", 0.2316, 0.6669, 0.8824], ["O", 0.8707, 0.8735, 0.9844], ["Ga", 0.825, 0.9896, 0.6954], ["O", 0.1085, 0.9045, 0.8771], ["Al", 0.0629, 0.1536, 0.7394], ["O", 0.3776, 0.8785, 0.9866], ["O", 0.5278, 0.1877, 0.8755], ["O", 0.9813, 0.3995, 0.6456], ["Ga", 0.4993, 0.7051, 0.7526], ["O", 0.6327, 0.7609, 0.652], ["O", 0.3797, 0.3711, 0.9854], ["O", 0.9239, 0.1234, 0.7035], ["O", 0.8892, 0.6187, 0.7103], ["Al", 0.1396, 0.9162, 0.5581], ["Ga", 0.3871, 0.3735, 0.5188], ["O", 0.8472, 0.3393, 0.8719], ["Ga", 0.6376, 0.603, 0.6744], ["O", 0.3475, 0.4654, 0.8761], ["O", 0.8788, 0.0672, 0.6031], ["O", 0.7517, 0.2528, 0.6526], ["O", 0.8667, 0.3801, 0.9852], ["Ga", 0.1311, 0.9027, 0.7418], ["Al", 0.9917, 0.0934, 0.8207], ["O", 0.1218, 0.084, 0.5431], ["Al", 0.8534, 0.8859, 0.7772], ["O", 0.143, 0.6211, 0.4551], ["Ga", 0.6362, 0.2698, 0.6971], ["O", 0.2775, 0.2546, 0.483], ["Ga", 0.4452, 0.3335, 0.8663], ["Ga", 0.2559, 0.6551, 0.5128], ["O", 0.4946, 0.2743, 0.6617], ["O", 0.6433, 0.6277, 0.7344], ["Ga", 0.8097, 0.6093, 0.7597], ["Ga", 0.4634, 0.039, 0.8504], ["O", 0.5043, 0.404, 0.578], ["O", 0.169, 0.7443, 0.5521], ["O", 0.2004, 0.5121, 0.9585], ["Ga", 0.6478, 0.4953, 0.5845], ["Ga", 0.1854, 0.0535, 0.6486], ["Al", 0.5461, 0.2892, 0.7755], ["Ga", 0.1131, 0.6364, 0.5931], ["Ga", 0.9356, 0.4194, 0.5323], ["O", 0.5352, 0.9154, 0.5772], ["O", 0.4743, 0.4384, 0.4759], ["O", 0.1235, 0.1227, 0.4454], ["O", 0.9846, 0.6747, 0.8607], ["Al", 0.1476, 0.3486, 0.6535], ["O", 0.7438, 0.0398, 0.5233], ["O", 0.5617, 0.6372, 0.5741], ["Ga", 0.5772, 0.0057, 0.7652], ["Al", 0.9176, 0.9016, 0.6041], ["O", 0.683, 0.2904, 0.8076], ["O", 0.5663, 0.7518, 0.9614], ["O", 0.8069, 0.4715, 0.5662], ["Ga", 0.2812, 0.1156, 0.5239], ["Ga", 0.8982, 0.2918, 0.6846], ["O", 0.3449, 0.0845, 0.625], ["O", 0.6673, 0.0147, 0.6638], ["Ga", 0.0165, 0.1579, 0.5824], ["O", 0.7392, 0.5236, 0.6373], ["O", 0.9624, 0.8601, 0.7378], ["Ga", 0.6323, 0.7774, 0.5915], ["O", 0.4121, 0.6555, 0.8016], ["Al", 0.0938, 0.7569, 0.8939], ["O", 0.6186, 0.9857, 0.8224], ["Al", 0.5875, 0.8218, 0.9134], ["Ga", 0.7194, 0.1201, 0.6183], ["Ga", 0.6385, 0.5476, 0.9061], ["O", 0.0243, 0.2334, 0.9522], ["O", 0.2173, 0.816, 0.7798], ["O", 0.9403, 0.2169, 0.788], ["O", 0.9305, 0.022, 0.4777], ["O", 0.3619, 0.6597, 0.7201], ["Ga", 0.9746, 0.7428, 0.6853], ["O", 0.3117, 0.7658, 0.4748], ["Ga", 0.2982, 0.159, 0.8029], ["Al", 0.9003, 0.5148, 0.6155], ["O", 0.5455, 0.212, 0.9594], ["Al", 0.8537, 0.1493, 0.5034], ["O", 0.7809, 0.8363, 0.5767], ["O", 0.6852, 0.5251, 0.9595], ["O", 0.4823, 0.5398, 0.6557], ["O", 0.5144, 0.9629, 0.9008], ["Al", 0.5979, 0.0981, 0.9259], ["O", 0.6297, 0.1347, 0.4411], ["O", 0.3943, 0.8546, 0.6478], ["O", 0.3015, 0.9527, 0.5516], ["O", 0.2615, 0.627, 0.6237], ["O", 0.1644, 0.0446, 0.706], ["O", 0.38, 0.2273, 0.5506], ["O", 0.308, 0.5176, 0.541], ["O", 0.5338, 0.6782, 0.8852], ["O", 0.229, 0.0438, 0.9508], ["Ga", 0.4299, 0.2429, 0.6077], ["O", 0.8882, 0.8727, 0.6589], ["O", 0.8651, 0.482, 0.796], ["O", 0.6242, 0.62, 0.4506], ["O", 0.5964, 0.4033, 0.8798], ["Al", 0.3888, 0.9461, 0.5992], ["O", 0.1444, 0.7766, 0.6924], ["O", 0.0605, 0.43, 0.8803], ["Ga", 0.2929, 0.7263, 0.6708], ["Ga", 0.9861, 0.2803, 0.8994], ["O", 0.0861, 0.036, 0.7808], ["O", 0.5164, 0.8692, 0.7329], ["Ga", 0.5509, 0.8909, 0.6754], ["O", 0.9725, 0.4685, 0.4803], ["O", 0.2977, 0.1081, 0.8601], ["Ga", 0.1733, 0.0433, 0.8964], ["Ga", 0.8267, 0.7332, 0.8573], ["O", 0.9779, 0.6632, 0.6278], ["O", 0.0402, 0.7379, 0.9465], ["Ga", 0.3813, 0.514, 0.6015], ["Al", 0.7427, 0.991, 0.8577], ["O", 0.9805, 0.8864, 0.5503], ["Ga", 0.8364, 0.8886, 0.5196], ["O", 0.7853, 0.7785, 0.4816]]}, "definitions": "The barrier for holes is the channel's valence edge less the insulator's, and that for electrons is the insulator's conduction edge less the channel's. By our own rule, the glass's valence edge passes over one filled level for every 20 anions, which in oxides usually puts it 0.2 to 0.7 eV under the highest, and with nitrogen can put it further. Its conduction edge passes over up to as many empty levels that are spread over fewer than ten atoms.", "notes_on_the_results": {"why_null": "Most of this design's stacks have no gap, so charge can cross their interfaces and pin the line-up. The mean barriers are left null, as are those of each stack with no gap."}, "run_times": ["r²SCAN and HSE06 on the channel's crystal in our DFT code (8 atoms): 26 s on 16 vCPUs (Intel Xeon).", "melt, quench and vibrations of the glass with PET-MAD, 6 runs (125 atoms): 1,262 to 3,240 s each on 4 vCPUs (AMD EPYC, Intel Xeon).", "r²SCAN relaxation of the glass in our DFT code, 6 runs (125 atoms): 113 to 561 s each on 16 vCPUs (AMD EPYC, Intel Xeon).", "levels of the glass in our DFT code, once with HSE06 and twice with dielectric-dependent PBE0, 6 runs (125 atoms): 274 to 1,217 s each on 16 vCPUs (AMD EPYC, Intel Xeon).", "melt and quench of the insulator on the channel with PET-MAD, 10 runs (239 atoms): 563 to 1,585 s each on 16 vCPUs (AMD EPYC, Intel Xeon).", "r²SCAN relaxation of the stack in our DFT code, 10 runs (239 atoms): 117 to 269 s each on 16 vCPUs (AMD EPYC, Intel Xeon)."]}